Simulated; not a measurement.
{"formula": "TlF5", "space_group": "Cm", "property": "effective masses", "method": {"name": "r²SCAN+rVV10 without spin–orbit coupling or phonons, as the bare bands' conductivity masses, averaged over each edge's carriers at 300 K", "program": "The DFT code and BoltzTraP2 26.3.1", "known_error": "We have no test on bands as narrow as its holes', whose masses depend strongly on the functional, and whose real carriers often hop as small polarons, while in our tests the electrons' masses of 12 semiconductors were 8% off HSE06's."}, "notes": ["The layers lie in the ab plane.", "A carrier's mass is the harmonic mean over directions.", "The distance to the next band is the least at one k-point, among the states within 0.1 eV of the edge.", "Values are capped at 50 mₑ. A heavier mass is only rough, and the interpolation's noise can make it far too light.", "Coordinates of k are in the reciprocal axes of the conventional cell.", "The remaining notes are on the crystal's structure and ground state.", "The gap of a halide in r²SCAN+rVV10 is typically 25 to 35% too narrow, by our tests."], "caution": "Some of these results are doubtful; see the notes after them.", "values": {"electron_mass_mₑ": 0.99, "electron_masses_by_direction_mₑ": {"along b": 0.6, "along a": 0.8, "normal to the ab plane": 8.2}, "electron_mass_within_layers_mₑ": 0.69, "electron_density_of_states_mass_mₑ": 2.2, "effective_density_of_conduction_states_at_300_K_per_cm3": 8.1e+19, "conduction_bottom_at": "near k = (0.1, 0, 0.18)", "distance_to_the_next_conduction_band_eV": 1.3, "hole_mass_mₑ": 12, "hole_masses_by_direction_mₑ": {"along b": 5.0, "at 14° from the normal to the bc plane": 28, "at 14° from c": "over 50"}, "hole_mass_within_layers_mₑ": 8.9, "hole_density_of_states_mass_mₑ": 17, "effective_density_of_valence_states_at_300_K_per_cm3": 1.8e+21, "valence_top_at": "zone-boundary point k = (1, 0, 0)", "distance_to_the_next_valence_band_eV": 0.04}, "structure": {"cell": {"a": 7.962, "b": 3.218, "c": 6.996, "beta": 113.9}, "sites": [["Tl", "2a", 0, 0, 0], ["F", "2a", 0.025, 0, 0.5801], ["F", "2a", 0.3518, 0, 0.7888], ["F", "2a", 0.5102, 0, 0.2173], ["F", "2a", 0.7027, 0, -0.0015], ["F", "2a", 0.8354, 0, 0.4502]], "relaxed_in": "r²SCAN+rVV10", "starting_structure": "a calculated one from the Alexandria database"}, "ground_state": {"method": "r²SCAN+rVV10", "program": "dft", "energy_above_hull_meV_per_atom": 87, "magnetic_order": "none"}, "notes_on_the_results": {"notes": ["Holes, whose edge lies at the zone-boundary point k = (1, 0, 0): 5.04 mₑ along b, 27.7 at 14° from the normal to the bc plane and 120 at 14° from c, with a harmonic mean of 12.4. Within the layers the mass runs from 5.04 mₑ along b to 39.3 along a, with a harmonic mean of 8.93. Their density-of-states mass, with all bands and valleys, is 16.9 mₑ. At the edge's own wavevector, the next band lies 0.15 eV lower. Among the states within 0.1 eV of the edge, that vertical distance falls to about 0.04 eV.", "HSE06 puts the conduction bottom at Γ, so the electrons' masses may differ from these.", "HSE06 puts the valence top at Γ, so the holes' masses may differ from these."]}, "run_times": {"this_property": ["r²SCAN+rVV10 single point with band energies, 3 runs (6 atoms, 120 k-points): from 7 s (bands at 1 k-point) to 19 s (bands at 184 k-points) on 4 vCPUs (Intel Xeon), summing to 36 s.", "r²SCAN+rVV10 single point with band energies, 3 runs (6 atoms, 120 k-points): from 8 s (bands at 291 k-points) to 10 s (bands at 320 k-points) on 16 vCPUs (Intel Xeon), summing to 26 s.", "BoltzTraP2, band interpolation and Boltzmann transport (6 atoms, 6 bands, 689 irreducible k-points): 14 s on 4 vCPUs (AMD EPYC).", "Together these used 10 vCPU-minutes."]}}